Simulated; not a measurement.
{"formula": "AgRuO3", "space_group": "R-3c", "property": "orbital make-up of the electronic states", "method": {"name": "r²SCAN, with Löwdin's projections of the states", "program": "our DFT code", "known_error": "In our tests on 61 crystals, our DFT code and VASP agreed within 0.05 eV on a centre and 1 point on a share nine times in ten, but another choice of orbitals often changes a share by 10 to 60% of itself, and typically moves a centre by 0.1 eV, or by 0.3 for an early metal's d and 0.7 for a metal's p."}, "notes": ["Our DFT code projects the states on free atoms' orbitals, made orthogonal by Löwdin's method, and our own script averages over energy, so counts and shares are approximate.", "A shell's centre is the mean energy of the middle 80% of its filled states, over all its element's atoms, and its marks are the means around their 10% and 90% points. Its count includes its share of the bonds, so a formally empty shell has one too.", "What a shell has below the lowest energy that is counted, as in the 2s bands of N, O and F, is left out, so its count can be short.", "Energies are from the valence-band top, and states are counted down to −12 eV. A shell may have gaps between its marks, so its centre is a mean and needn't be a level. Weight in a distant band can pull a mark far out, and the centre too.", "The shares of the highest filled and the lowest empty state are means over any states that are degenerate with them. Those within 0.3 eV can differ, since a flatter band nearby can outweigh that state.", "The rest of the states lies in shells that aren't named, such as most elements' outer s, or in no orbital, as between the atoms. Most metals' empty p shells aren't projected on, so their neighbours' counts and shares take in part of that weight.", "The remaining notes are on the crystal's structure and ground state.", "r²SCAN can choose the wrong magnetic order, or give one to a crystal that really has none."], "caution": "The crystal's structure or ground state is in some doubt; see the notes after the results.", "structure": {"cell": {"a": 5.23, "c": 32.234}, "sites": [["Ag", "12c", 0, 0, 0.0694], ["Ru", "12c", 0, 0, 0.1687], ["O", "36f", 0.006, 0.3833, 0.0331]], "relaxed_in": "r²SCAN", "starting_structure": "a calculated one from the Open Quantum Materials Database"}, "values": {"filled_shells": {"Ag 4d": {"electrons_per_atom": 9.8, "centre_eV": -2.35, "lower_mark_eV": -4.3, "upper_mark_eV": -1.2}, "Ru 4d": {"electrons_per_atom": 5.6, "centre_eV": -4.43, "lower_mark_eV": -7.1, "upper_mark_eV": -0.8}, "O 2p": {"electrons_per_atom": 4.8, "centre_eV": -4.13, "lower_mark_eV": -6.8, "upper_mark_eV": -1.2}}, "shares_within_0.3_eV_of_the_valence_band_top_percent": {"O 2p": 47, "Ru 4d": 30, "Ag 4d": 21, "the rest": 3}, "shares_within_0.3_eV_of_the_conduction_band_bottom_percent": {"Ru 4d": 62, "O 2p": 28, "Ag 4d": 2, "the rest": 7}, "shares_of_the_highest_filled_state_percent": {"O 2p": 48, "Ru 4d": 25, "Ag 4d": 25, "the rest": 2}, "shares_of_the_lowest_empty_state_percent": {"Ru 4d": 63, "O 2p": 23, "Ag 4d": 1, "the rest": 13}}, "ground_state": {"method": "r²SCAN", "program": "our DFT code", "energy_above_hull_meV_per_atom": 0, "magnetic_order": "antiferromagnetic"}, "notes_on_the_results": {"notes": ["The remaining notes are on the crystal's structure and ground state.", "Without a U, the gap in r²SCAN of a compound with moments on an open d shell can be several times too narrow.", "The ground state leaves out spin–orbit coupling, which is strong on Ru, and can change or remove the moments, and with them the order and any gap."]}, "run_times": {"this_property": ["Our DFT code, r²SCAN single point with density of states (20 atoms, 7×7×7 k-mesh, 13×13×13 k-mesh for the density of states, spin-polarised): 3.2 min on 16 vCPUs (AMD EPYC)."]}}